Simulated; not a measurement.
{"material": "Co₂Si on GaAs(001)", "family": "semiconductors under one contact", "design": {"semiconductor": "GaAs", "face": "(001)", "contact": "Co2Si"}, "name": "Co₂Si on GaAs(001)", "semiconductor": "GaAs", "semiconductor_face": "(001)", "contact": "Co2Si", "contact_structure": "Co₂Si type", "contact_space_group": "Pnma", "spin": "parallel moments", "terminating_element": null, "segregated_element": null, "method": "Periodic cells of alternating semiconductor and contact, each with two interfaces and its own orientation of the contact, which takes the strain. The learned potential PET-MAD chose each cell's endings and arrangement. Our DFT code then relaxed all but the semiconductor's middle in r²SCAN (PAW, 480 eV). A barrier joins r²SCAN's Fermi level to the bulk's HSE06 band edges through the electrostatic potential in that middle, with spin–orbit coupling in the valence edge. It and the interface energy are means of the cell's two interfaces. The interface energy is against the bulk semiconductor and the strained contact, whose strain energy is the learned potential's, at the chemical potentials given, which are in the middle of any range that is left free, and against the pure element for any added atoms. That with no reservoir has each cell at the potentials that favour it least, of those that the two crystals allow. A relaxation has settled once its forces are under 0.12 eV/Å and the next step promises under 0.03 eV, or once they are under 0.35 eV/Å and two steps have gained under 0.03 eV.", "check_against_measurements": {"summary": "The calculated electron barriers were compared with 84 published values, for cleanly laid metals and a few silicides on 16 semiconductors, and their difference between two semiconductors under one contact was 0.42 eV off (root mean square), or 0.38 eV without two partly finished cases. Diamond, SiC, GaN and ZnO were then set aside, as their barriers had been 0.6 to 1.2 eV off in separate checks of changing the contact, and on the other eleven it was 0.30 eV off, against 0.58 eV for predicting none, with barriers that were 0.16 eV too low on average, and nearly 0.4 eV on ZnS, ZnTe and CdTe. The difference between two contacts on one III–V crystal was worse than predicting none, and so was that between two nitrides or other such compounds on Si or Ge. On Ge, counting a later comparison, six of the seven contacts that were calculated under 0.35 eV measure 0.49 to 0.60. The ordered alloys, InAs, GaSb, AlSb, AlP, BP, BAs, BeTe, CdSe, the polar faces of CdS, compound contacts on any of these but Si and Ge, hole barriers, interface energies and the effect of changing the face are unchecked.", "properties": {"electron barrier": {"bar": "missed, with an error in a change of 0.42 eV, against a bar of 0.40 and 1.50 for predicting no change, once two partly finished cases are counted", "least_change_taken_as_resolved": "0.45 eV"}}, "failed": {"a barrier's change between two contacts on one III–V crystal": "an error in a change of 0.22 eV, against a bar of 0.40 and 0.17 for predicting no change", "a barrier's change between two nitrides or other such compounds on Si or Ge": "an error in a change of 0.36 eV, against a bar of 0.40 and 0.26 for predicting no change"}}, "notes": ["arsenic's chemical potential is against its layers as r²SCAN relaxed them, which lie much further apart than in grey arsenic", "every interface is clean and at 0 K; the search lets the outer 3 to 4 Å of each crystal mix, which for a reactive metal can take up most or all of the contact, as that may be only 11 Å thick", "the search is short and can miss the lowest arrangement, and the barriers have no image lowering or band bending", "the k-mesh is shifted to leave out the zone's centre, so states at a band's very edge aren't sampled; a negative barrier means that the Fermi level lies in the band, and its size is rough", "VASP supplied the band edges' small steps from the k-mesh to the true extrema, and the spin–orbit shift", "the learned potential has no spin; in r²SCAN the moments were set parallel and no other order was tried, though the real crystal may be antiferromagnetic or nonmagnetic"], "caution": "Some of these results are doubtful; see the notes after them.", "electron_barrier_eV": 0.7, "hole_barrier_eV": 0.53, "hse06_band_gap_eV": 1.23, "interface_energy_J_per_m2": 1.66, "interface_energy_with_no_reservoir_J_per_m2": 1.79, "values_are": "means over the cells", "cells_without_a_result": 1, "barrier_standard_error_eV": 0.1, "barrier_standard_error_is": "from the 0.14 eV by which such a contact's cells usually scatter", "chemical_potentials_against_the_elements_eV": {"Ga": -0.45, "As": -0.45, "Co": -0.25, "Si": -0.5}, "cells": [{"contact_face": "(011)", "contact_strains_percent": [1.4, -3.4], "area_angstrom2": 112.5, "formula": "As63Co89Ga64Si48", "electron_barrier_eV": 0.7, "hole_barrier_eV": 0.52, "interface_energy_J_per_m2": 1.88, "k_mesh": [4, 2, 1], "largest_force_eV_per_angstrom": 0.305, "relaxation_settled": false, "thickest_mixed_layer_angstrom": 0.0, "contact_atoms": 137, "contact_atoms_over_3.6_angstrom_from_the_semiconductors": 89, "structure_from_the_learned_potential": {"lattice_angstrom": [[4.01, 8.019, 0.0], [-12.029, 4.01, 0.0], [-4.528, 1.593, 38.807]], "species": ["Co", "Co", "Co", "Co", "Co", "Co", "Co", "Co", "Co", "Co", "Si", "Co", "Si", "Si", "Si", "Si", "Si", "Co", "Si", "Si", "Si", "Co", "Si", "Co", "Si", "Si", "Co", "Co", "Co", "Co", "Co", "Co", "Co", "Co", "As", "Co", "Ga", "As", "As", "As", "As", "As", "As", "Ga", "Ga", "Ga", "Ga", "Ga", "Ga", "Ga", "As", "As", "As", "As", "As", "As", "As", "Ga", "Ga", "Ga", "Ga", "Ga", "Ga", "Ga", "As", "As", "As", "As", "As", "As", "As", "Ga", "Ga", "Ga", "Ga", "Ga", "Ga", "Ga", "As", "As", "As", "As", "As", "As", "As", "Ga", "Ga", "Ga", "Ga", "Ga", "Ga", "Ga", "As", "As", "As", "As", "As", "As", "As", "Ga", "Ga", "Ga", "Ga", "Ga", "Ga", "Ga", "As", "As", "As", "As", "As", "As", "As", "Ga", "Ga", "Ga", "Ga", "Ga", "Ga", "Ga", "As", "As", "As", "As", "As", "As", "As", "Ga", "Ga", "Ga", "Ga", "Ga", "Ga", "Ga", "As", "As", "As", "As", "As", "As", "As", "Ga", "Ga", "Ga", "Ga", "Ga", "Ga", "Ga", "As", "As", "As", "As", "As", "As", "As", "Ga", "Ga", "Ga", "Ga", "Ga", "Ga", "Ga", "Co", "Co", "Co", "Co", "Si", "Si", "Si", "Co", "Co", "Si", "Si", "Si", "Si", "Si", "Si", "Co", "Si", "Si", "Si", "Co", "Co", "Co", "Co", "Co", "Co", "Co", "Co", "Co", "Co", "Co", "Co", "Co", "Co", "Co", "Co", "Co", "Co", "Co", "Co", "Co", "Co", "Co", "Si", "Si", "Si", "Si", "Si", "Si", "Si", "Si", "Si", "Si", "Si", "Si", "Co", "Co", "Co", "Co", "Co", "Co", "Co", "Co", "Co", "Co", "Co", "Co", "Co", "Co", "Co", "Co", "Co", "Co", "Co", "Co", "Co", "Co", "Co", "Co", "Si", "Si", "Si", "Si", "Si", "Si", "Si", "Si", "Si", "Si", "Si", "Si", "Co", "Co", "Co", "Co", "Co", "Co", "Co", "Co", "Co", "Co", "Co", "Co"], "cartesian_positions_angstrom": [[-3.411, 4.872, -15.634], [-8.261, 5.176, -15.568], [-6.01, 8.983, -15.509], [-1.619, 9.223, -15.529], [-0.748, 0.849, -15.49], [1.015, 5.183, -15.417], [0.604, 2.783, -14.72], [-5.861, 5.523, -14.713], [-8.624, 9.529, -14.62], [-2.154, 6.932, -14.663], [-3.7, 8.93, -14.543], [-3.224, 1.276, -14.507], [-7.277, 7.307, -14.477], [-1.139, 4.944, -14.49], [-10.483, 4.792, -14.43], [-4.729, 3.159, -14.469], [1.958, 7.223, -14.452], [-4.881, 11.123, -14.173], [-3.911, 5.991, -13.754], [-1.202, 2.046, -13.627], [-6.709, 9.94, -13.565], [-2.747, 3.633, -13.565], [1.985, 4.071, -13.517], [-8.908, 6.052, -13.431], [-7.246, 4.501, -13.364], [-1.212, 8.595, -13.395], [-0.024, 6.737, -13.396], [-5.316, 7.814, -13.333], [3.803, 7.876, -13.122], [-6.617, 2.306, -13.103], [-0.156, 4.042, -12.686], [-8.012, 8.288, -12.54], [-5.046, 4.387, -12.564], [2.036, 5.97, -12.292], [-4.606, 9.732, -12.119], [-2.299, 5.627, -12.13], [1.272, 8.411, -12.087], [0.046, 1.935, -11.452], [-4.343, 6.632, -11.466], [-3.232, 3.614, -11.402], [-7.942, 10.295, -11.359], [-8.074, 6.389, -11.295], [-0.076, 5.779, -11.262], [-5.936, 2.873, -10.909], [-1.937, 1.901, -9.98], [-10.032, 6.034, -9.923], [-5.944, 10.066, -9.924], [-6.12, 6.032, -9.871], [1.992, 6.024, -9.808], [-2.065, 6.066, -9.726], [-2.01, 8.24, -8.695], [-6.022, 3.942, -8.635], [-9.986, 4.034, -8.515], [-6.002, 8.07, -8.504], [1.978, 4.0, -8.46], [-1.959, 3.947, -8.444], [1.96, 8.017, -8.43], [-3.912, 8.024, -7.155], [-0.14, 8.018, -7.123], [-4.005, 3.971, -7.118], [-7.983, 3.981, -7.103], [-8.013, 12.016, -7.082], [-8.008, 8.034, -7.083], [-0.003, 4.022, -7.003], [0.01, 1.986, -5.657], [-0.008, 6.044, -5.655], [-8.003, 6.004, -5.692], [-8.018, 10.021, -5.664], [-4.028, 1.991, -5.676], [-4.018, 6.008, -5.716], [-4.001, 10.004, -5.681], [-6.015, 10.024, -4.253], [-10.024, 6.015, -4.253], [-6.015, 2.005, -4.253], [-6.015, 6.015, -4.253], [2.005, 6.015, -4.253], [-2.005, 2.005, -4.253], [-2.005, 6.015, -4.253], [-10.024, 4.01, -2.835], [2.005, 4.01, -2.835], [-6.015, 4.01, -2.835], [-6.015, 8.019, -2.835], [2.005, 8.019, -2.835], [-2.005, 4.01, -2.835], [-2.005, 8.019, -2.835], [-4.01, 8.019, -1.418], [-8.019, 4.01, -1.418], [0.0, 8.019, -1.418], [-4.01, 4.01, -1.418], [-8.019, 8.019, -1.418], [0.0, 0.0, -1.418], [0.0, 4.01, -1.418], [-4.01, 10.024, 0.0], [-8.019, 6.015, 0.0], [-4.01, 2.005, 0.0], [-4.01, 6.015, 0.0], [-8.019, 10.024, 0.0], [0.0, 2.005, 0.0], [0.0, 6.015, 0.0], [-2.005, 6.015, 1.418], [-6.015, 2.005, 1.418], [2.005, 6.015, 1.418], [-2.005, 2.005, 1.418], [-6.015, 6.015, 1.418], [-6.015, 10.024, 1.418], [-10.024, 6.015, 1.418], [-2.005, 8.019, 2.835], [-6.015, 4.01, 2.835], [2.005, 8.019, 2.835], [-2.005, 4.01, 2.835], [-6.015, 8.019, 2.835], [-10.024, 4.01, 2.835], [2.005, 4.01, 2.835], [0.0, 4.01, 4.253], [0.0, 8.019, 4.253], [-8.019, 8.019, 4.253], [0.0, 0.0, 4.253], [-4.01, 4.01, 4.253], [-4.01, 8.019, 4.253], [-8.019, 4.01, 4.253], [0.007, 6.021, 5.697], [-3.998, 2.006, 5.662], [-8.053, 10.023, 5.682], [0.04, 1.997, 5.659], [-4.023, 6.0, 5.698], [-4.047, 10.035, 5.647], [-8.002, 6.017, 5.677], [-6.043, 2.032, 7.017], [-1.964, 1.985, 7.048], [-6.048, 10.054, 7.078], [-2.006, 5.991, 7.105], [-9.99, 6.003, 7.1], [-6.029, 6.012, 7.136], [1.998, 6.032, 7.155], [-2.077, 8.071, 8.43], [-6.001, 8.082, 8.512], [-1.921, 3.94, 8.502], [-6.104, 3.954, 8.52], [-10.04, 7.978, 8.547], [2.074, 8.082, 8.556], [-10.038, 4.009, 8.552], [-3.999, 3.917, 9.753], [-0.061, 8.128, 9.755], [-8.011, 8.069, 9.897], [-4.009, 8.145, 9.958], [-8.113, 3.877, 10.056], [0.039, 3.878, 10.06], [-11.953, 4.123, 10.082], [-3.928, 5.978, 11.051], [-0.038, 6.093, 11.082], [-7.822, 5.99, 11.213], [-4.148, 2.026, 11.284], [-8.141, 10.078, 11.356], [-4.164, 9.937, 11.712], [0.034, 2.005, 11.804], [-1.998, 5.922, 12.446], [-5.767, 5.415, 12.442], [1.776, 6.749, 12.486], [-2.21, 1.561, 12.712], [-6.067, 2.514, 12.883], [-9.109, 6.498, 13.152], [-6.68, 9.727, 13.26], [0.898, 1.925, 14.183], [-4.32, 9.458, 14.234], [-5.558, 4.269, 14.437], [1.381, 8.055, 14.46], [-0.498, 3.737, 14.478], [-3.063, 7.519, 14.482], [-10.135, 3.89, 14.549], [-8.087, 8.111, 14.608], [-1.733, 5.594, 14.621], [-4.124, 1.882, 14.623], [-6.822, 6.132, 14.681], [2.527, 5.936, 14.705], [-7.247, 3.185, 15.404], [-0.569, 7.306, 15.467], [-0.767, 0.78, 15.469], [-2.233, 2.657, 15.477], [-3.564, 4.769, 15.508], [-10.038, 7.399, 15.503], [-6.067, 8.727, 15.538], [-2.005, 9.241, 15.521], [-8.767, 5.443, 15.496], [-4.874, 6.659, 15.604], [-7.558, 10.521, 15.601], [0.61, 5.341, 15.658], [-5.194, 10.933, 16.4], [0.085, 2.902, 16.533], [-4.711, 3.133, 16.534], [-2.536, 6.886, 16.601], [2.015, 7.165, 16.629], [-7.349, 7.175, 16.691], [-10.886, 4.702, 16.67], [-6.391, 4.957, 16.715], [0.339, 8.965, 16.734], [-4.138, 8.722, 16.731], [-9.072, 8.967, 16.817], [-1.534, 4.673, 16.829], [-6.898, 2.643, 17.612], [-9.599, 6.645, 17.645], [-0.226, 6.671, 17.678], [-1.279, 1.243, 17.669], [-3.961, 5.241, 17.7], [-6.602, 9.289, 17.685], [-1.798, 8.662, 17.754], [-8.492, 4.653, 17.689], [0.808, 4.645, 17.808], [-5.386, 7.025, 17.803], [-8.078, 11.031, 17.794], [-2.75, 2.986, 17.772], [-4.662, 9.749, 18.737], [0.669, 1.71, 18.748], [-2.011, 5.723, 18.796], [-8.281, 8.108, 18.765], [1.06, 8.135, 18.781], [-5.632, 4.107, 18.748], [-3.465, 7.514, 18.878], [-10.141, 3.522, 18.825], [-0.809, 3.458, 18.906], [-7.213, 6.086, 18.882], [2.121, 6.116, 18.894], [-4.542, 2.098, 18.879], [-7.742, 3.777, 19.75], [1.608, 3.765, 19.789], [-1.057, 7.792, 19.803], [-5.91, 8.073, 19.8], [3.43, 8.072, 19.786], [-3.247, 4.04, 19.817], [-2.718, 9.603, 20.004], [-9.396, 5.59, 19.986], [-0.052, 5.588, 20.014], [-4.91, 5.863, 20.007], [-7.576, 9.887, 19.98], [-2.236, 1.84, 20.065], [-5.43, 3.512, 20.92], [-8.092, 7.541, 20.913], [1.273, 7.536, 20.958], [-5.174, 10.202, 20.909], [0.169, 2.111, 20.957], [-2.489, 6.149, 20.969], [-4.362, 1.505, 21.072], [-7.029, 5.493, 21.044], [2.34, 5.509, 21.029], [-3.955, 7.915, 21.057], [-10.65, 3.955, 21.034], [-1.288, 3.905, 21.08], [-7.228, 2.618, 22.04], [-9.912, 6.614, 21.977], [-0.528, 6.639, 22.032], [-6.807, 9.034, 21.978], [-1.5, 0.965, 22.169], [-4.172, 5.035, 22.002], [-2.031, 8.394, 22.152], [-8.721, 4.385, 22.127], [0.666, 4.428, 22.14], [-5.762, 6.984, 22.117], [-8.404, 11.015, 22.07], [-3.091, 2.996, 22.156], [-6.294, 4.636, 23.036], [-8.935, 8.73, 23.024], [0.393, 8.691, 23.095], [-4.518, 8.963, 22.986], [-11.235, 4.951, 23.145], [-1.761, 4.953, 23.101]]}, "structure_relaxed_in_r2scan": {"lattice_angstrom": [[4.01, 8.019, 0.0], [-12.029, 4.01, 0.0], [-4.489, 1.601, 38.863]], "species": ["Co", "Co", "Co", "Co", "Co", "Co", "Co", "Co", "Co", "Co", "Si", "Co", "Si", "Si", "Si", "Si", "Si", "Co", "Si", "Si", "Si", "Co", "Si", "Co", "Si", "Si", "Co", "Co", "Co", "Co", "Co", "Co", "Co", "Co", "As", "Co", "Ga", "As", "As", "As", "As", "As", "As", "Ga", "Ga", "Ga", "Ga", "Ga", "Ga", "Ga", "As", "As", "As", "As", "As", "As", "As", "Ga", "Ga", "Ga", "Ga", "Ga", "Ga", "Ga", "As", "As", "As", "As", "As", "As", "As", "Ga", "Ga", "Ga", "Ga", "Ga", "Ga", "Ga", "As", "As", "As", "As", "As", "As", "As", "Ga", "Ga", "Ga", "Ga", "Ga", "Ga", "Ga", "As", "As", "As", "As", "As", "As", "As", "Ga", "Ga", "Ga", "Ga", "Ga", "Ga", "Ga", "As", "As", "As", "As", "As", "As", "As", "Ga", "Ga", "Ga", "Ga", "Ga", "Ga", "Ga", "As", "As", "As", "As", "As", "As", "As", "Ga", "Ga", "Ga", "Ga", "Ga", "Ga", "Ga", "As", "As", "As", "As", "As", "As", "As", "Ga", "Ga", "Ga", "Ga", "Ga", "Ga", "Ga", "As", "As", "As", "As", "As", "As", "As", "Ga", "Ga", "Ga", "Ga", "Ga", "Ga", "Ga", "Co", "Co", "Co", "Co", "Si", "Si", "Si", "Co", "Co", "Si", "Si", "Si", "Si", "Si", "Si", "Co", "Si", "Si", "Si", "Co", "Co", "Co", "Co", "Co", "Co", "Co", "Co", "Co", "Co", "Co", "Co", "Co", "Co", "Co", "Co", "Co", "Co", "Co", "Co", "Co", "Co", "Co", "Si", "Si", "Si", "Si", "Si", "Si", "Si", "Si", "Si", "Si", "Si", "Si", "Co", "Co", "Co", "Co", "Co", "Co", "Co", "Co", "Co", "Co", "Co", "Co", "Co", "Co", "Co", "Co", "Co", "Co", "Co", "Co", "Co", "Co", "Co", "Co", "Si", "Si", "Si", "Si", "Si", "Si", "Si", "Si", "Si", "Si", "Si", "Si", "Co", "Co", "Co", "Co", "Co", "Co", "Co", "Co", "Co", "Co", "Co", "Co"], "cartesian_positions_angstrom": [[-3.433, 4.896, -15.64], [-8.246, 5.193, -15.608], [-6.025, 9.002, -15.515], [-1.643, 9.242, -15.537], [-0.759, 0.864, -15.498], [1.02, 5.192, -15.406], [0.601, 2.793, -14.739], [-5.867, 5.567, -14.691], [-8.622, 9.549, -14.598], [-2.168, 6.948, -14.653], [-3.705, 8.9, -14.506], [-3.233, 1.295, -14.49], [-7.305, 7.341, -14.492], [-1.162, 4.963, -14.471], [-10.458, 4.824, -14.462], [-4.737, 3.145, -14.425], [1.953, 7.233, -14.45], [-4.877, 11.138, -14.217], [-3.936, 6.04, -13.736], [-1.192, 2.077, -13.625], [-6.704, 9.925, -13.533], [-2.751, 3.654, -13.552], [2.008, 4.028, -13.511], [-8.852, 6.013, -13.428], [-7.218, 4.473, -13.372], [-1.248, 8.59, -13.364], [-0.05, 6.758, -13.361], [-5.357, 7.813, -13.325], [3.812, 7.896, -13.097], [-6.636, 2.301, -13.07], [-0.121, 4.042, -12.698], [-8.018, 8.267, -12.543], [-5.049, 4.403, -12.561], [2.043, 5.99, -12.326], [-4.611, 9.723, -12.106], [-2.29, 5.658, -12.16], [1.268, 8.441, -12.126], [0.056, 1.944, -11.439], [-4.308, 6.671, -11.432], [-3.232, 3.643, -11.387], [-7.946, 10.279, -11.348], [-8.084, 6.389, -11.273], [-0.063, 5.757, -11.245], [-5.896, 2.858, -10.912], [-1.918, 1.923, -9.978], [-10.022, 6.031, -9.902], [-5.954, 10.038, -9.899], [-6.116, 6.021, -9.889], [1.982, 6.025, -9.793], [-2.064, 6.031, -9.715], [-2.017, 8.227, -8.701], [-6.007, 3.938, -8.629], [-9.994, 4.023, -8.502], [-6.012, 8.044, -8.484], [1.971, 4.0, -8.442], [-1.942, 3.933, -8.416], [1.957, 8.033, -8.429], [-3.914, 8.019, -7.152], [-0.147, 8.023, -7.127], [-4.002, 3.97, -7.106], [-7.978, 3.978, -7.106], [-8.018, 12.016, -7.081], [-8.015, 8.026, -7.069], [0.005, 4.033, -6.98], [0.013, 1.985, -5.649], [-0.005, 6.057, -5.645], [-8.005, 5.997, -5.684], [-8.022, 10.023, -5.657], [-4.025, 1.987, -5.668], [-4.016, 6.01, -5.706], [-4.005, 10.002, -5.679], [-6.015, 10.024, -4.253], [-10.024, 6.015, -4.253], [-6.015, 2.005, -4.253], [-6.015, 6.015, -4.253], [2.005, 6.015, -4.253], [-2.005, 2.005, -4.253], [-2.005, 6.015, -4.253], [-10.024, 4.01, -2.835], [2.005, 4.01, -2.835], [-6.015, 4.01, -2.835], [-6.015, 8.019, -2.835], [2.005, 8.019, -2.835], [-2.005, 4.01, -2.835], [-2.005, 8.019, -2.835], [-4.01, 8.019, -1.418], [-8.019, 4.01, -1.418], [0.0, 8.019, -1.418], [-4.01, 4.01, -1.418], [-8.019, 8.019, -1.418], [0.0, 0.0, -1.418], [0.0, 4.01, -1.418], [-4.01, 10.024, 0.0], [-8.019, 6.015, 0.0], [-4.01, 2.005, 0.0], [-4.01, 6.015, 0.0], [-8.019, 10.024, 0.0], [0.0, 2.005, 0.0], [0.0, 6.015, 0.0], [-2.005, 6.015, 1.418], [-6.015, 2.005, 1.418], [2.005, 6.015, 1.418], [-2.005, 2.005, 1.418], [-6.015, 6.015, 1.418], [-6.015, 10.024, 1.418], [-10.024, 6.015, 1.418], [-2.005, 8.019, 2.835], [-6.015, 4.01, 2.835], [2.005, 8.019, 2.835], [-2.005, 4.01, 2.835], [-6.015, 8.019, 2.835], [-10.024, 4.01, 2.835], [2.005, 4.01, 2.835], [0.0, 4.01, 4.253], [0.0, 8.019, 4.253], [-8.019, 8.019, 4.253], [0.0, 0.0, 4.253], [-4.01, 4.01, 4.253], [-4.01, 8.019, 4.253], [-8.019, 4.01, 4.253], [0.009, 6.021, 5.691], [-3.997, 2.004, 5.656], [-8.052, 10.021, 5.674], [0.04, 2.0, 5.654], [-4.019, 5.996, 5.693], [-4.043, 10.031, 5.643], [-7.999, 6.02, 5.667], [-6.038, 2.018, 7.016], [-1.964, 1.982, 7.042], [-6.047, 10.041, 7.067], [-2.003, 5.987, 7.101], [-9.984, 6.01, 7.086], [-6.028, 6.003, 7.132], [2.002, 6.024, 7.152], [-2.075, 8.055, 8.426], [-5.993, 8.067, 8.498], [-1.92, 3.939, 8.49], [-6.099, 3.945, 8.505], [-10.036, 7.978, 8.539], [2.079, 8.076, 8.535], [-10.031, 4.01, 8.507], [-3.998, 3.905, 9.747], [-0.05, 8.105, 9.745], [-7.996, 8.055, 9.884], [-4.01, 8.118, 9.962], [-8.112, 3.851, 10.02], [0.033, 3.877, 10.051], [-11.939, 4.13, 10.041], [-3.944, 5.95, 11.065], [-0.014, 6.083, 11.086], [-7.839, 5.964, 11.184], [-4.134, 2.001, 11.264], [-8.103, 10.083, 11.303], [-4.162, 9.926, 11.666], [0.05, 2.006, 11.759], [-1.987, 5.911, 12.433], [-5.806, 5.336, 12.428], [1.837, 6.748, 12.454], [-2.185, 1.536, 12.693], [-6.063, 2.476, 12.83], [-9.095, 6.486, 13.14], [-6.682, 9.727, 13.24], [0.887, 1.933, 14.121], [-4.352, 9.477, 14.175], [-5.533, 4.165, 14.424], [1.402, 8.026, 14.443], [-0.478, 3.75, 14.436], [-3.094, 7.534, 14.465], [-10.17, 3.888, 14.511], [-8.055, 8.1, 14.564], [-1.734, 5.582, 14.6], [-4.12, 1.828, 14.586], [-6.814, 6.069, 14.65], [2.506, 5.841, 14.649], [-7.343, 3.254, 15.371], [-0.587, 7.328, 15.435], [-0.774, 0.806, 15.448], [-2.287, 2.718, 15.393], [-3.569, 4.789, 15.504], [-10.024, 7.379, 15.49], [-6.084, 8.736, 15.521], [-2.043, 9.322, 15.442], [-8.761, 5.376, 15.481], [-4.903, 6.66, 15.591], [-7.618, 10.54, 15.586], [0.591, 5.348, 15.638], [-5.258, 10.913, 16.416], [0.061, 2.89, 16.511], [-4.712, 3.119, 16.572], [-2.555, 6.898, 16.587], [1.992, 7.146, 16.628], [-7.368, 7.135, 16.674], [-10.885, 4.728, 16.663], [-6.364, 4.955, 16.716], [0.368, 8.987, 16.712], [-4.141, 8.735, 16.724], [-9.062, 8.97, 16.798], [-1.531, 4.7, 16.828], [-6.901, 2.658, 17.588], [-9.592, 6.648, 17.634], [-0.224, 6.697, 17.658], [-1.269, 1.245, 17.659], [-3.96, 5.247, 17.695], [-6.611, 9.28, 17.669], [-1.783, 8.684, 17.731], [-8.48, 4.656, 17.702], [0.806, 4.657, 17.802], [-5.388, 7.028, 17.807], [-8.073, 11.037, 17.795], [-2.731, 2.988, 17.769], [-4.673, 9.752, 18.746], [0.666, 1.72, 18.762], [-2.017, 5.742, 18.804], [-8.302, 8.116, 18.784], [1.051, 8.141, 18.796], [-5.645, 4.109, 18.782], [-3.467, 7.528, 18.88], [-10.149, 3.528, 18.831], [-0.808, 3.467, 18.908], [-7.214, 6.098, 18.9], [2.118, 6.126, 18.896], [-4.544, 2.116, 18.888], [-7.758, 3.778, 19.781], [1.594, 3.773, 19.816], [-1.07, 7.803, 19.816], [-5.916, 8.062, 19.83], [3.43, 8.056, 19.816], [-3.243, 4.037, 19.842], [-2.706, 9.632, 20.003], [-9.38, 5.619, 20.015], [-0.037, 5.621, 20.016], [-4.884, 5.879, 20.02], [-7.549, 9.905, 20.009], [-2.218, 1.854, 20.068], [-5.415, 3.522, 20.966], [-8.075, 7.553, 20.942], [1.279, 7.542, 20.983], [-5.152, 10.206, 20.942], [0.196, 2.113, 20.983], [-2.468, 6.17, 20.998], [-4.35, 1.51, 21.097], [-7.016, 5.509, 21.07], [2.378, 5.538, 21.046], [-3.946, 7.92, 21.085], [-10.626, 3.957, 21.077], [-1.267, 3.914, 21.099], [-7.218, 2.636, 22.076], [-9.909, 6.65, 22.031], [-0.53, 6.663, 22.077], [-6.8, 9.048, 22.028], [-1.536, 1.014, 22.177], [-4.155, 5.052, 22.034], [-2.037, 8.41, 22.192], [-8.703, 4.395, 22.21], [0.682, 4.466, 22.176], [-5.761, 7.002, 22.179], [-8.424, 11.084, 22.159], [-3.09, 3.006, 22.181], [-6.287, 4.646, 23.084], [-8.922, 8.761, 23.057], [0.39, 8.695, 23.162], [-4.492, 8.974, 23.049], [-11.202, 4.958, 23.232], [-1.744, 4.962, 23.132]]}}, {"contact_face": "(010)", "contact_strains_percent": [0.8, -5.6], "area_angstrom2": 96.5, "formula": "As51Co96Ga48Si48", "electron_barrier_eV": 0.69, "hole_barrier_eV": 0.53, "interface_energy_J_per_m2": 1.43, "rough_electron_barriers_at_the_semiconductors_upper_and_lower_faces_from_the_field_in_its_middle_eV": [0.6, 0.79], "k_mesh": [4, 2, 1], "largest_force_eV_per_angstrom": 0.105, "relaxation_settled": true, "thickest_mixed_layer_angstrom": 1.6, "contact_atoms": 144, "contact_atoms_over_3.6_angstrom_from_the_semiconductors": 104, "structure_from_the_learned_potential": {"lattice_angstrom": [[8.019, 0.0, 0.0], [0.0, 12.029, 0.0], [-2.032, -1.913, 38.732]], "species": ["Co", "Co", "Co", "Co", "Co", "Co", "Co", "Co", "Co", "Si", "Si", "Si", "Co", "Si", "Co", "Co", "Si", "Si", "Co", "Co", "Co", "Si", "Co", "Co", "Si", "Si", "Si", "Si", "Si", "Co", "Co", "Co", "Co", "Co", "Co", "Co", "As", "As", "As", "Ga", "Ga", "Ga", "Ga", "Ga", "As", "As", "As", "As", "As", "As", "Ga", "Ga", "Ga", "Ga", "Ga", "Ga", "As", "As", "As", "As", "As", "As", "Ga", "Ga", "Ga", "Ga", "Ga", "Ga", "As", "As", "As", "As", "As", "As", "Ga", "Ga", "Ga", "Ga", "Ga", "Ga", "As", "As", "As", "As", "As", "As", "Ga", "Ga", "Ga", "Ga", "Ga", "Ga", "As", "As", "As", "As", "As", "As", "Ga", "Ga", "Ga", "Ga", "Ga", "Ga", "As", "As", "As", "As", "As", "As", "Ga", "Ga", "Ga", "Ga", "Ga", "Ga", "As", "As", "As", "As", "As", "As", "Ga", "Ga", "Ga", "Ga", "Ga", "Ga", "As", "As", "Co", "As", "As", "As", "As", "Co", "Co", "Ga", "Co", "Si", "Co", "Co", "Co", "Co", "Co", "Co", "Si", "Si", "Si", "Co", "Co", "Si", "Si", "Si", "Si", "Co", "Si", "Co", "Co", "Si", "Co", "Si", "Co", "Co", "Si", "Co", "Co", "Co", "Co", "Co", "Co", "Co", "Co", "Co", "Co", "Co", "Co", "Si", "Si", "Si", "Si", "Si", "Si", "Co", "Co", "Co", "Co", "Co", "Co", "Co", "Co", "Co", "Si", "Si", "Si", "Co", "Co", "Co", "Co", "Co", "Co", "Co", "Co", "Co", "Si", "Si", "Si", "Co", "Co", "Co", "Co", "Co", "Co", "Si", "Si", "Si", "Si", "Si", "Si", "Co", "Co", "Co", "Co", "Co", "Co", "Co", "Co", "Co", "Si", "Si", "Si", "Co", "Co", "Co", "Co", "Co", "Co", "Co", "Co", "Co", "Si", "Si", "Si"], "cartesian_positions_angstrom": [[1.678, 11.442, -14.172], [7.065, 3.397, -14.154], [3.905, 3.936, -14.146], [4.466, 7.311, -14.103], [7.817, 5.904, -14.118], [1.244, 7.934, -14.101], [6.636, 11.912, -14.087], [5.117, 9.888, -14.097], [2.47, 1.892, -14.081], [5.627, 5.357, -14.073], [7.951, 10.049, -14.029], [0.257, 1.442, -14.013], [6.764, 8.125, -14.031], [2.93, 9.482, -13.981], [1.409, 4.114, -13.975], [4.075, 0.07, -13.955], [5.206, 2.074, -13.949], [2.602, 6.08, -13.938], [2.844, 7.978, -12.238], [1.328, 9.833, -12.209], [6.667, 1.867, -12.197], [2.47, 0.143, -12.212], [6.428, 6.362, -12.202], [5.482, 3.994, -12.182], [7.745, 4.275, -12.191], [5.111, 8.246, -12.179], [2.884, 3.888, -12.171], [5.499, 11.952, -12.162], [0.113, 7.894, -12.145], [0.204, 12.001, -12.109], [6.658, 9.926, -12.143], [1.269, 5.942, -12.082], [1.218, 2.371, -12.046], [3.955, 1.838, -11.943], [3.912, 5.865, -11.893], [3.982, 10.293, -11.884], [0.034, 10.469, -10.399], [8.015, 1.453, -10.363], [2.4, 6.043, -10.099], [5.618, 5.93, -10.064], [5.436, 2.01, -10.017], [2.571, 9.954, -10.005], [2.571, 2.062, -9.93], [5.442, 10.034, -9.906], [5.941, 3.994, -8.58], [5.908, 7.962, -8.573], [2.115, 7.991, -8.533], [2.133, 4.068, -8.512], [2.136, 12.02, -8.497], [5.865, 0.015, -8.475], [7.975, 8.008, -7.192], [8.013, 4.01, -7.184], [8.021, 0.002, -7.181], [4.065, 4.045, -7.027], [4.052, 7.98, -7.025], [3.995, -0.0, -6.967], [4.009, 2.029, -5.632], [4.017, 6.012, -5.613], [4.003, 9.998, -5.632], [8.024, 2.006, -5.727], [8.017, 6.011, -5.729], [8.021, 10.016, -5.732], [6.015, 10.024, -4.253], [6.015, 2.005, -4.253], [6.015, 6.015, -4.253], [2.005, 10.024, -4.253], [2.005, 2.005, -4.253], [2.005, 6.015, -4.253], [6.015, 0.0, -2.835], [6.015, 4.01, -2.835], [6.015, 8.019, -2.835], [2.005, 12.029, -2.835], [2.005, 4.01, -2.835], [2.005, 8.019, -2.835], [0.0, 8.019, -1.418], [0.0, 0.0, -1.418], [0.0, 4.01, -1.418], [4.01, 8.019, -1.418], [4.01, 0.0, -1.418], [4.01, 4.01, -1.418], [0.0, 10.024, 0.0], [0.0, 2.005, 0.0], [0.0, 6.015, 0.0], [4.01, 10.024, 0.0], [4.01, 2.005, 0.0], [4.01, 6.015, 0.0], [2.005, 6.015, 1.418], [2.005, 10.024, 1.418], [2.005, 2.005, 1.418], [6.015, 6.015, 1.418], [6.015, 10.024, 1.418], [6.015, 2.005, 1.418], [2.005, 8.019, 2.835], [2.005, 12.029, 2.835], [2.005, 4.01, 2.835], [6.015, 8.019, 2.835], [6.015, 12.029, 2.835], [6.015, 4.01, 2.835], [4.01, 4.01, 4.253], [4.01, 8.019, 4.253], [4.01, 0.0, 4.253], [8.019, 4.01, 4.253], [8.019, 8.019, 4.253], [8.019, 0.0, 4.253], [4.048, 6.019, 5.677], [4.036, 10.029, 5.692], [4.019, 1.993, 5.659], [8.005, 6.021, 5.685], [7.983, 10.023, 5.703], [7.982, 1.998, 5.662], [1.99, 1.999, 7.009], [2.024, 6.006, 7.037], [2.006, 10.056, 7.049], [5.995, 1.971, 7.115], [6.023, 6.03, 7.153], [6.0, 10.064, 7.196], [2.063, 8.031, 8.411], [2.005, 3.983, 8.414], [1.982, 0.039, 8.45], [5.991, 3.975, 8.524], [5.99, 0.031, 8.674], [6.038, 8.02, 8.683], [0.03, 3.941, 9.837], [3.954, 3.975, 9.888], [0.167, 8.157, 9.921], [3.88, 0.106, 9.983], [3.922, 8.177, 9.993], [0.074, 0.069, 9.992], [0.042, 6.018, 11.142], [3.619, 6.028, 11.218], [5.811, 6.867, 11.301], [0.457, 10.129, 11.414], [3.653, 10.143, 11.428], [0.269, 2.066, 11.439], [3.795, 2.088, 11.502], [1.832, 6.012, 12.709], [1.952, 2.358, 13.038], [5.804, 4.064, 13.122], [2.076, 10.337, 13.147], [5.832, 8.098, 13.179], [7.226, 6.124, 13.302], [4.509, 6.052, 13.344], [5.037, 1.527, 13.385], [7.482, 9.718, 13.388], [4.71, 10.05, 13.416], [0.483, 0.175, 13.454], [6.249, 11.688, 13.456], [0.788, 7.853, 13.447], [3.077, 0.324, 13.492], [7.372, 2.368, 13.483], [3.061, 8.112, 13.46], [3.098, 4.202, 13.54], [0.604, 4.288, 13.529], [0.801, 1.767, 15.173], [3.068, 6.53, 15.167], [0.861, 6.129, 15.191], [3.354, 9.907, 15.213], [7.198, 7.935, 15.204], [3.435, 2.041, 15.231], [0.269, 10.697, 15.271], [4.736, 8.082, 15.23], [5.951, 6.081, 15.232], [4.537, 11.873, 15.28], [7.21, 4.224, 15.305], [5.668, 2.582, 15.345], [4.333, 4.508, 15.364], [6.822, 0.661, 15.362], [1.81, 3.795, 15.39], [2.079, 11.936, 15.411], [1.464, 8.753, 15.342], [6.152, 10.122, 15.393], [1.871, 1.943, 17.177], [4.498, 10.024, 17.178], [7.182, 6.066, 17.125], [7.424, 2.322, 17.126], [2.047, 10.291, 17.236], [4.709, 6.306, 17.152], [3.524, 3.451, 17.184], [6.193, 11.497, 17.208], [0.873, 7.486, 17.135], [0.539, 4.296, 17.167], [3.311, 0.194, 17.216], [5.942, 8.255, 17.14], [0.366, 0.024, 17.19], [3.05, 8.047, 17.111], [5.727, 4.037, 17.293], [2.44, 5.512, 17.116], [5.124, 1.484, 17.199], [7.808, 9.5, 17.174], [6.805, 0.607, 19.06], [1.459, 8.593, 19.042], [4.101, 4.635, 19.053], [0.616, 1.875, 19.032], [3.288, 9.885, 19.069], [5.972, 5.872, 19.027], [1.859, 3.794, 19.017], [4.541, 11.805, 19.074], [7.203, 7.805, 19.026], [0.854, 6.06, 19.014], [3.537, 2.044, 19.055], [6.209, 10.057, 19.045], [7.408, 4.094, 19.073], [2.042, 0.094, 19.074], [4.708, 8.111, 19.026], [5.729, 2.616, 19.074], [0.383, 10.635, 19.05], [3.027, 6.649, 19.016], [1.844, 1.99, 20.909], [4.515, 10.003, 20.928], [7.214, 5.988, 20.905], [7.386, 2.296, 20.925], [2.038, 10.312, 20.941], [4.717, 6.307, 20.911], [3.519, 3.47, 20.908], [6.204, 11.479, 20.914], [0.865, 7.459, 20.924], [0.627, 4.213, 20.926], [3.282, 0.213, 20.938], [5.952, 8.233, 20.903], [0.366, 0.036, 20.932], [3.04, 8.048, 20.926], [5.713, 4.051, 20.924], [2.446, 5.498, 20.898], [5.131, 1.463, 20.918], [7.808, 9.478, 20.902], [6.778, 0.595, 22.804], [1.432, 8.618, 22.803], [4.118, 4.603, 22.784], [0.602, 1.842, 22.791], [3.292, 9.858, 22.826], [5.975, 5.845, 22.783], [1.856, 3.784, 22.791], [4.514, 11.798, 22.826], [7.198, 7.792, 22.778], [0.871, 6.063, 22.809], [3.53, 2.046, 22.739], [6.194, 10.075, 22.724], [7.433, 4.082, 22.819], [2.064, 0.069, 22.819], [4.73, 8.092, 22.792], [5.732, 2.632, 22.763], [0.368, 10.652, 22.761], [3.048, 6.615, 22.784]]}, "structure_relaxed_in_r2scan": {"lattice_angstrom": [[8.019, 0.0, 0.0], [0.0, 12.029, 0.0], [-2.033, -1.926, 39.117]], "species": ["Co", "Co", "Co", "Co", "Co", "Co", "Co", "Co", "Co", "Si", "Si", "Si", "Co", "Si", "Co", "Co", "Si", "Si", "Co", "Co", "Co", "Si", "Co", "Co", "Si", "Si", "Si", "Si", "Si", "Co", "Co", "Co", "Co", "Co", "Co", "Co", "As", "As", "As", "Ga", "Ga", "Ga", "Ga", "Ga", "As", "As", "As", "As", "As", "As", "Ga", "Ga", "Ga", "Ga", "Ga", "Ga", "As", "As", "As", "As", "As", "As", "Ga", "Ga", "Ga", "Ga", "Ga", "Ga", "As", "As", "As", "As", "As", "As", "Ga", "Ga", "Ga", "Ga", "Ga", "Ga", "As", "As", "As", "As", "As", "As", "Ga", "Ga", "Ga", "Ga", "Ga", "Ga", "As", "As", "As", "As", "As", "As", "Ga", "Ga", "Ga", "Ga", "Ga", "Ga", "As", "As", "As", "As", "As", "As", "Ga", "Ga", "Ga", "Ga", "Ga", "Ga", "As", "As", "As", "As", "As", "As", "Ga", "Ga", "Ga", "Ga", "Ga", "Ga", "As", "As", "Co", "As", "As", "As", "As", "Co", "Co", "Ga", "Co", "Si", "Co", "Co", "Co", "Co", "Co", "Co", "Si", "Si", "Si", "Co", "Co", "Si", "Si", "Si", "Si", "Co", "Si", "Co", "Co", "Si", "Co", "Si", "Co", "Co", "Si", "Co", "Co", "Co", "Co", "Co", "Co", "Co", "Co", "Co", "Co", "Co", "Co", "Si", "Si", "Si", "Si", "Si", "Si", "Co", "Co", "Co", "Co", "Co", "Co", "Co", "Co", "Co", "Si", "Si", "Si", "Co", "Co", "Co", "Co", "Co", "Co", "Co", "Co", "Co", "Si", "Si", "Si", "Co", "Co", "Co", "Co", "Co", "Co", "Si", "Si", "Si", "Si", "Si", "Si", "Co", "Co", "Co", "Co", "Co", "Co", "Co", "Co", "Co", "Si", "Si", "Si", "Co", "Co", "Co", "Co", "Co", "Co", "Co", "Co", "Co", "Si", "Si", "Si"], "cartesian_positions_angstrom": [[1.465, 11.483, -14.29], [6.838, 3.435, -14.315], [4.056, 3.761, -14.188], [4.254, 7.378, -14.182], [7.847, 5.849, -14.17], [1.408, 7.833, -14.13], [6.747, 11.861, -14.158], [5.173, 9.843, -14.141], [2.517, 1.815, -14.153], [5.567, 5.463, -14.089], [7.935, 9.872, -14.108], [0.241, 1.583, -14.002], [6.714, 7.989, -14.129], [2.93, 9.575, -13.989], [1.357, 3.962, -14.064], [4.017, -0.082, -14.058], [5.248, 1.83, -14.06], [2.616, 5.852, -14.01], [2.719, 8.006, -12.102], [1.343, 9.9, -12.258], [6.697, 1.935, -12.237], [2.399, 0.13, -12.335], [6.43, 6.435, -12.18], [5.366, 4.013, -12.175], [7.654, 4.222, -12.319], [4.993, 8.267, -12.265], [2.942, 3.911, -12.244], [5.565, 11.92, -12.257], [0.176, 7.859, -12.23], [0.121, 12.021, -12.131], [6.675, 9.786, -12.164], [1.275, 5.784, -12.101], [1.298, 2.388, -12.03], [3.99, 1.723, -12.02], [3.958, 5.997, -11.851], [3.991, 10.362, -11.857], [0.014, 10.464, -10.4], [8.032, 1.512, -10.354], [2.4, 6.052, -10.08], [5.608, 5.951, -10.017], [5.438, 2.043, -10.06], [2.559, 9.969, -10.004], [2.626, 2.022, -9.966], [5.438, 10.052, -9.916], [5.94, 3.994, -8.555], [5.906, 7.986, -8.566], [2.078, 8.004, -8.512], [2.137, 4.036, -8.526], [2.136, 12.015, -8.485], [5.862, 0.044, -8.483], [7.963, 8.016, -7.181], [8.021, 4.014, -7.194], [8.008, 0.007, -7.199], [4.052, 4.048, -7.024], [4.033, 7.978, -7.03], [4.004, -0.001, -6.958], [4.008, 2.031, -5.624], [4.014, 6.015, -5.609], [4.003, 9.994, -5.627], [8.025, 2.011, -5.729], [8.017, 6.014, -5.724], [8.021, 10.025, -5.728], [6.015, 10.024, -4.253], [6.015, 2.005, -4.253], [6.015, 6.015, -4.253], [2.005, 10.024, -4.253], [2.005, 2.005, -4.253], [2.005, 6.015, -4.253], [6.015, 0.0, -2.835], [6.015, 4.01, -2.835], [6.015, 8.019, -2.835], [2.005, 12.029, -2.835], [2.005, 4.01, -2.835], [2.005, 8.019, -2.835], [0.0, 8.019, -1.418], [0.0, 0.0, -1.418], [0.0, 4.01, -1.418], [4.01, 8.019, -1.418], [4.01, 0.0, -1.418], [4.01, 4.01, -1.418], [0.0, 10.024, 0.0], [0.0, 2.005, 0.0], [0.0, 6.015, 0.0], [4.01, 10.024, 0.0], [4.01, 2.005, 0.0], [4.01, 6.015, 0.0], [2.005, 6.015, 1.418], [2.005, 10.024, 1.418], [2.005, 2.005, 1.418], [6.015, 6.015, 1.418], [6.015, 10.024, 1.418], [6.015, 2.005, 1.418], [2.005, 8.019, 2.835], [2.005, 12.029, 2.835], [2.005, 4.01, 2.835], [6.015, 8.019, 2.835], [6.015, 12.029, 2.835], [6.015, 4.01, 2.835], [4.01, 4.01, 4.253], [4.01, 8.019, 4.253], [4.01, 0.0, 4.253], [8.019, 4.01, 4.253], [8.019, 8.019, 4.253], [8.019, 0.0, 4.253], [4.044, 6.016, 5.673], [4.029, 10.037, 5.675], [4.023, 1.993, 5.667], [8.001, 6.013, 5.679], [7.98, 10.033, 5.678], [7.978, 1.999, 5.67], [1.99, 1.973, 7.022], [2.018, 5.982, 7.035], [1.994, 10.059, 7.031], [5.995, 1.976, 7.143], [6.021, 6.031, 7.154], [6.0, 10.067, 7.16], [2.035, 8.024, 8.368], [2.025, 3.958, 8.424], [1.955, 0.013, 8.472], [5.996, 3.995, 8.556], [5.97, 0.016, 8.662], [6.037, 8.056, 8.611], [0.061, 3.928, 9.859], [3.949, 3.954, 9.947], [0.155, 8.111, 9.902], [3.864, 0.036, 10.005], [3.916, 8.089, 9.92], [0.036, 0.025, 10.021], [0.207, 5.992, 11.172], [3.569, 6.03, 11.254], [5.9, 6.443, 11.525], [0.451, 10.063, 11.439], [3.677, 10.025, 11.407], [0.228, 2.049, 11.457], [3.765, 2.018, 11.539], [1.87, 5.901, 12.824], [1.919, 2.344, 13.031], [5.826, 4.004, 13.15], [2.095, 10.21, 13.142], [5.816, 8.039, 13.378], [7.283, 6.082, 13.412], [4.502, 5.961, 13.464], [5.116, 1.364, 13.393], [7.523, 9.598, 13.458], [4.731, 10.041, 13.411], [0.574, 0.111, 13.504], [6.365, 11.558, 13.561], [0.862, 7.772, 13.576], [3.0, 0.296, 13.593], [7.353, 2.267, 13.557], [3.111, 8.027, 13.612], [3.171, 4.078, 13.674], [0.601, 4.188, 13.655], [0.86, 1.7, 15.253], [3.097, 6.355, 15.303], [0.85, 6.063, 15.316], [3.445, 9.871, 15.309], [7.24, 7.893, 15.36], [3.38, 1.975, 15.251], [0.145, 10.672, 15.405], [4.708, 7.989, 15.373], [5.97, 6.012, 15.349], [4.567, 11.883, 15.346], [7.211, 4.144, 15.408], [5.654, 2.475, 15.413], [4.383, 4.407, 15.523], [6.884, 0.599, 15.457], [1.832, 3.764, 15.544], [2.055, 11.736, 15.53], [1.443, 8.88, 15.41], [6.06, 10.04, 15.453], [1.965, 1.816, 17.28], [4.579, 9.921, 17.331], [7.2, 6.021, 17.272], [7.434, 2.191, 17.266], [2.025, 10.142, 17.432], [4.689, 6.176, 17.326], [3.55, 3.411, 17.363], [6.208, 11.488, 17.335], [0.872, 7.507, 17.253], [0.494, 4.204, 17.334], [3.311, -0.002, 17.361], [5.93, 8.082, 17.318], [0.417, -0.05, 17.366], [3.081, 7.956, 17.232], [5.8, 3.962, 17.432], [2.426, 5.419, 17.274], [5.051, 1.445, 17.334], [7.706, 9.48, 17.331], [6.838, 0.546, 19.232], [1.506, 8.499, 19.233], [4.149, 4.551, 19.25], [0.673, 1.832, 19.192], [3.324, 9.875, 19.257], [5.997, 5.861, 19.221], [1.875, 3.772, 19.204], [4.571, 11.794, 19.257], [7.227, 7.788, 19.23], [0.81, 5.993, 19.167], [3.491, 1.979, 19.25], [6.168, 10.008, 19.255], [7.375, 4.024, 19.275], [2.042, 0.002, 19.259], [4.671, 8.042, 19.222], [5.708, 2.519, 19.254], [0.379, 10.53, 19.241], [3.019, 6.538, 19.2], [1.88, 1.908, 21.126], [4.558, 9.914, 21.144], [7.25, 5.898, 21.128], [7.386, 2.154, 21.16], [2.032, 10.176, 21.17], [4.702, 6.165, 21.16], [3.527, 3.467, 21.123], [6.222, 11.468, 21.13], [0.872, 7.432, 21.138], [0.608, 4.063, 21.171], [3.268, 0.076, 21.157], [5.932, 8.084, 21.132], [0.417, -0.048, 21.15], [3.085, 7.966, 21.156], [5.762, 3.961, 21.168], [2.386, 5.451, 21.108], [5.107, 1.41, 21.132], [7.781, 9.418, 21.121], [6.812, 0.496, 23.086], [1.458, 8.523, 23.083], [4.134, 4.535, 23.058], [0.653, 1.804, 23.09], [3.328, 9.825, 23.099], [6.033, 5.8, 23.083], [1.879, 3.753, 23.092], [4.54, 11.766, 23.057], [7.213, 7.758, 23.046], [0.803, 5.994, 22.999], [3.453, 1.973, 22.91], [6.123, 9.987, 22.922], [7.418, 3.981, 23.108], [2.048, -0.03, 23.075], [4.701, 7.994, 23.069], [5.735, 2.528, 23.014], [0.369, 10.545, 23.006], [3.009, 6.524, 23.047]]}}], "notes_on_the_results": {"notes": ["the relaxation of cell 1 stopped before it had settled, so those values aren't a fully relaxed interface's", "in 1 of its 2 cells the two crystals have mixed, so the interface isn't abrupt: the barrier there is that of the mixed layer found, and not of the contact's own crystal and face, and the interface energy includes the heat of that reaction, as far as this thin cell and short search let it go", "the search could add or remove atoms at the chemical potentials given, as if from a reservoir, and the interface energy includes what that gained; had the two crystals been their only source, with pure elements left over, the same cells would give 1.79 J/m², or less if those elements reacted in turn", "the calculated gap is 0.2 to 0.4 eV narrower than the measured one"]}, "run_times": ["structure search with the learned potential PET-MAD, 4 runs (226 to 264 atoms): 762 to 1,090 s each on 16 vCPUs (Intel Xeon).", "r²SCAN relaxation in our DFT code (264 atoms): 12,036 s on 60 vCPUs (AMD EPYC).", "r²SCAN single point in our DFT code (264 atoms): 7,641 s on 60 vCPUs (Intel Xeon).", "r²SCAN relaxation in our DFT code (243 atoms): 4,332 s on 60 vCPUs (AMD EPYC).", "r²SCAN single point in our DFT code (243 atoms): 746 s on 60 vCPUs (AMD EPYC).", "a step, with no result: 28,220 s on 60 vCPUs (Intel Xeon)."]}